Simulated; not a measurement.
{"formula": "Ni2Pd5Pt2", "space_group": "C2/m", "property": "band gap", "method": {"name": "HSE06, without phonons or spin–orbit coupling", "program": "dft", "known_error": "In our tests HSE06 closed several narrow gaps, of up to 0.3 eV, and an optical one of 0.75 eV. A zero can also be false where the real crystal has a lower symmetry."}, "notes": ["The remaining notes are on the crystal's structure and ground state.", "r²SCAN can give a metal moments that are too large, or that the real one lacks, and can choose the wrong order."], "structure": {"cell": {"a": 8.533, "b": 3.878, "c": 8.18, "beta": 108.34}, "sites": [["Ni", "4i", 0.3345, 0, 0.7779], ["Pd", "2a", 0, 0, 0], ["Pd", "4i", 0.3309, 0, 0.4439], ["Pd", "4i", 0.3355, 0, 0.1104], ["Pt", "4i", 0.0036, 0, 0.6713]], "relaxed_in": "r²SCAN", "starting_structure": "a calculated one from the Alexandria database"}, "values": {"band_gap_eV": 0.0}, "ground_state": {"method": "r²SCAN", "program": "dft", "energy_above_hull_meV_per_atom": 46, "band_gap_eV": 0.0, "band_gap_with_spin_orbit_eV": 0.0, "magnetic_order": "ferromagnetic"}, "notes_on_the_results": {"notes": ["Neither spin has a gap at the Fermi level in HSE06."]}, "run_times": {"this_property": ["HSE06 single point with band energies (9 atoms, 144 k-points, bands at 13 k-points, spin-polarised): 1.7 min on 16 vCPUs (AMD EPYC).", "HSE06 single point (9 atoms, 144 k-points, spin-polarised): 86 s on 16 vCPUs (AMD EPYC).", "Together these used 50 vCPU-minutes."]}}